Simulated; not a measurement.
{"series": "Core levels after adsorption of PH3 on hydroxylated HfO₂", "what_changes": "its form and face", "about": "These values are gathered from the members' own records, and the series may have further members that aren't given here. A pair of members is compared in the methods that have both. The methods disagree on it if two put it in opposite orders, each by more than any stated margin, and it's otherwise too close to tell if one is within that margin. Signs are counted likewise. A percentage is null where the mean size is within the margin. Agreement between methods doesn't show that they're right.", "quantities": [{"quantity": "P 2p3/2 binding energy from the clean face's vacuum level, in eV", "methods_and_checks": ["Plane-wave PAW DFT in VASP 6.6.1, as the difference of total energies with and without a core hole, corrected on a surface for the hole's periodic images. Each functional takes the same structure, which r²SCAN+rVV10 in our DFT code relaxed, mostly from a learned potential's proposal. Each element's binding energies are tied to one measured line, so the functionals' agreement on their size shows little, and it's their changes between members that test them. The runs have a frozen core, and on our test molecules r²SCAN's 2p shifts of Al, Si, P and S were on average 6 to 7% larger than all-electron PySCF's, by up to 0.6 eV, and some metals' were off by as large a share or more. A small shift whose initial- and final-state parts nearly cancel can be off by a larger one. A member with unlike atoms of an element gives the sort that its note names. Unless the quantity names an element, that atom can be of another element from one member to the next, as the one that binds comes first. Outside metals each face has its own zero, its vacuum level, so a change of binding energy between faces includes that of their potentials, and spectra wouldn't show it as it stands. Members can differ in their site and coverage, and their own records have the known errors."], "members": [{"member": "hydroxylated monoclinic HfO₂(-111), with 2.3 terminal OH and 2.3 bridging OH per nm²", "note": "2p3/2 of P in PH3, bonded to 3 H, and to Hf of the surface; its sort is unchecked against measurements", "r²SCAN": 136.38, "HSE06": 136.43, "PBEsol": 136.29}, {"member": "hydroxylated monoclinic HfO₂(001), with 7.6 bridging OH per nm²", "note": "2p3/2 of P in PH3, bonded to 3 H, and to Hf of the surface; its sort is unchecked against measurements", "r²SCAN": 136.57, "HSE06": 136.64, "PBEsol": 136.49}, {"member": "amorphous HfO₂ with 6.7 OH per nm²", "note": "2p3/2 of P in PH3, bonded to 3 H, and to Hf of the surface; its sort is unchecked against measurements", "r²SCAN": 136.0, "HSE06": 136.07, "PBEsol": 135.87}], "agreement": {"margin": 0.1, "all methods": {"on_each_member's_sign": {"agree": 3, "disagree": 0}, "on_each_pair's_order": {"agree": 3, "disagree": 0}}, "HSE06 against r²SCAN": {"on_each_member's_sign": {"agree": 3, "disagree": 0}, "on_each_pair's_order": {"agree": 3, "disagree": 0}, "mean_difference": 0.0633, "mean_absolute_difference_as_percent_of_the_mean_size": 0.0, "mean_absolute_difference_in_changes_between_members_as_percent_of_their_mean_size": 3.5}, "PBEsol against r²SCAN": {"on_each_member's_sign": {"agree": 3, "disagree": 0}, "on_each_pair's_order": {"agree": 3, "disagree": 0}, "mean_difference": -0.1, "mean_absolute_difference_as_percent_of_the_mean_size": 0.1, "mean_absolute_difference_in_changes_between_members_as_percent_of_their_mean_size": 8.8}}}, {"quantity": "shift from free PH3's P bonded to 3 H, in eV", "methods_and_checks": ["Plane-wave PAW DFT in VASP 6.6.1, as the difference of total energies with and without a core hole, corrected on a surface for the hole's periodic images. Each functional takes the same structure, which r²SCAN+rVV10 in our DFT code relaxed, mostly from a learned potential's proposal. Each element's binding energies are tied to one measured line, so the functionals' agreement on their size shows little, and it's their changes between members that test them. The runs have a frozen core, and on our test molecules r²SCAN's 2p shifts of Al, Si, P and S were on average 6 to 7% larger than all-electron PySCF's, by up to 0.6 eV, and some metals' were off by as large a share or more. A small shift whose initial- and final-state parts nearly cancel can be off by a larger one. A member with unlike atoms of an element gives the sort that its note names. Unless the quantity names an element, that atom can be of another element from one member to the next, as the one that binds comes first. Outside metals each face has its own zero, its vacuum level, so a change of binding energy between faces includes that of their potentials, and spectra wouldn't show it as it stands. Members can differ in their site and coverage, and their own records have the known errors."], "members": [{"member": "hydroxylated monoclinic HfO₂(-111), with 2.3 terminal OH and 2.3 bridging OH per nm²", "note": "2p3/2 of P in PH3, bonded to 3 H, and to Hf of the surface; counted from free PH3's P bonded to 3 H; its sort is unchecked against measurements", "r²SCAN": -0.66, "HSE06": -0.61, "PBEsol": -0.75}, {"member": "hydroxylated monoclinic HfO₂(001), with 7.6 bridging OH per nm²", "note": "2p3/2 of P in PH3, bonded to 3 H, and to Hf of the surface; counted from free PH3's P bonded to 3 H; its sort is unchecked against measurements", "r²SCAN": -0.47, "HSE06": -0.4, "PBEsol": -0.55}, {"member": "amorphous HfO₂ with 6.7 OH per nm²", "note": "2p3/2 of P in PH3, bonded to 3 H, and to Hf of the surface; counted from free PH3's P bonded to 3 H; its sort is unchecked against measurements", "r²SCAN": -1.04, "HSE06": -0.97, "PBEsol": -1.17}], "agreement": {"margin": 0.1, "all methods": {"on_each_member's_sign": {"agree": 3, "disagree": 0}, "on_each_pair's_order": {"agree": 3, "disagree": 0}}, "HSE06 against r²SCAN": {"on_each_member's_sign": {"agree": 3, "disagree": 0}, "on_each_pair's_order": {"agree": 3, "disagree": 0}, "mean_difference": 0.0633, "mean_absolute_difference_as_percent_of_the_mean_size": 8.8, "mean_absolute_difference_in_changes_between_members_as_percent_of_their_mean_size": 3.5}, "PBEsol against r²SCAN": {"on_each_member's_sign": {"agree": 3, "disagree": 0}, "on_each_pair's_order": {"agree": 3, "disagree": 0}, "mean_difference": -0.1, "mean_absolute_difference_as_percent_of_the_mean_size": 13.8, "mean_absolute_difference_in_changes_between_members_as_percent_of_their_mean_size": 8.8}}}, {"quantity": "shift from the substrate's own line, of a surface atom that the species has changed, in eV", "methods_and_checks": ["Plane-wave PAW DFT in VASP 6.6.1, as the difference of total energies with and without a core hole, corrected on a surface for the hole's periodic images. Each functional takes the same structure, which r²SCAN+rVV10 in our DFT code relaxed, mostly from a learned potential's proposal. Each element's binding energies are tied to one measured line, so the functionals' agreement on their size shows little, and it's their changes between members that test them. The runs have a frozen core, and on our test molecules r²SCAN's 2p shifts of Al, Si, P and S were on average 6 to 7% larger than all-electron PySCF's, by up to 0.6 eV, and some metals' were off by as large a share or more. A small shift whose initial- and final-state parts nearly cancel can be off by a larger one. A member with unlike atoms of an element gives the sort that its note names. Unless the quantity names an element, that atom can be of another element from one member to the next, as the one that binds comes first. Outside metals each face has its own zero, its vacuum level, so a change of binding energy between faces includes that of their potentials, and spectra wouldn't show it as it stands. Members can differ in their site and coverage, and their own records have the known errors."], "members": [{"member": "hydroxylated monoclinic HfO₂(-111), with 2.3 terminal OH and 2.3 bridging OH per nm²", "note": "4f7/2 of surface Hf bonded to 6 O, and to P of the species; its sort is unchecked against measurements", "r²SCAN": 0.09, "HSE06": 0.09, "PBEsol": 0.09}, {"member": "hydroxylated monoclinic HfO₂(001), with 7.6 bridging OH per nm²", "note": "4f7/2 of surface Hf bonded to 6 O, and to P of the species; its sort is unchecked against measurements", "r²SCAN": -0.03, "HSE06": -0.04, "PBEsol": -0.02}, {"member": "amorphous HfO₂ with 6.7 OH per nm²", "note": "4f7/2 of surface Hf bonded to 6 O, and to P of the species; its sort is unchecked against measurements", "r²SCAN": 0.23, "HSE06": 0.24, "PBEsol": 0.21}], "agreement": {"margin": 0.1, "all methods": {"on_each_member's_sign": {"agree": 1, "disagree": 0, "too_close_to_tell": 2}, "on_each_pair's_order": {"agree": 3, "disagree": 0}}, "HSE06 against r²SCAN": {"on_each_member's_sign": {"agree": 1, "disagree": 0, "too_close_to_tell": 2}, "on_each_pair's_order": {"agree": 3, "disagree": 0}, "mean_difference": 0.0, "mean_absolute_difference_as_percent_of_the_mean_size": 5.7, "mean_absolute_difference_in_changes_between_members_as_percent_of_their_mean_size": 7.7}, "PBEsol against r²SCAN": {"on_each_member's_sign": {"agree": 1, "disagree": 0, "too_close_to_tell": 2}, "on_each_pair's_order": {"agree": 3, "disagree": 0}, "mean_difference": -0.00333, "mean_absolute_difference_as_percent_of_the_mean_size": 8.6, "mean_absolute_difference_in_changes_between_members_as_percent_of_their_mean_size": 11.5}}}]}